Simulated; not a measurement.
{"formula": "Ag4HgGe2S7", "space_group": "Cc", "property": "point defect", "of": {"defect": "interstitial H"}, "method": {"name": "HSE06 supercell at one k-point, with the atoms held where r²SCAN left them after a search in PBEsol, and corrected for its size", "program": "VASP 6.6.1, with our DFT code for the band gap and the permittivities, and pydefect 0.10.1 for the correction", "known_error": "Hydrogen's levels were 0.09 eV from measured ones on average in eight semiconductors."}, "notes": ["Charges from +1 to −1 were calculated, in a supercell of 84 atoms whose images lie 10.6 Å apart. There, at one mean-value k-point, away from Γ, VASP relaxed twelve defect structures with PBEsol, and then, with r²SCAN, the best at each charge that the defect held. A relaxation stops, often at its first step in the second functional, once it is predicted to gain under 4 meV more in the first or 8 meV in the second, and that gain is counted. One that runs out of steps may have up to 50 meV left. The size correction (after Kumagai and Oba) uses a static permittivity of 11.6 to 14.5 by axis.", "VASP then ran HSE06 on three of the defect's structures and on the perfect cell, with the atoms held. Those are the states that were stable in r²SCAN or might become so, and the hybrid hasn't tested any other charge. The valence-band top is the perfect cell's highest level, moved by r²SCAN's step from its k-point to the true top, and the gap of 1.6 eV is HSE06's by our DFT code. These values leave out spin–orbit coupling, which hardly changes the ground state's gap.", "Only its likeliest places were calculated, so a lower one may have been missed. Only the nearest neighbours are listed, so longer bonds may be left out.", "The remaining notes are on the crystal's structure and ground state.", "r²SCAN puts Cu's and Ag's filled d levels too high, so such a compound's gap is typically 0.6 to 1.1 eV too narrow, and can close."], "caution": "Some of these results are doubtful; see the notes after them.", "values": {"host_band_gap_eV": 1.62, "stable_charges": [1, -1], "further_charges_may_be_stable": true, "transition_levels": [{"charges": "+1/-1", "above_valence_band_eV": 1.58, "below_conduction_band_eV": 0.05}]}, "structure": {"cell": {"a": 17.621, "b": 6.818, "c": 10.585, "beta": 92.79}, "sites": [["Ag", "4a", 0, 0.1067, 0], ["Ag", "4a", 0.0644, 0.2815, 0.3645], ["Ag", "4a", 0.2144, 0.3136, 0.0716], ["Ag", "4a", 0.2775, 0.1711, 0.4555], ["Hg", "4a", 0.4293, 0.1648, 0.186], ["Ge", "4a", 0.1385, 0.179, 0.7119], ["Ge", "4a", 0.3487, 0.3291, 0.7844], ["S", "4a", 0.0495, 0.3299, 0.8215], ["S", "4a", 0.1074, 0.1254, 0.1683], ["S", "4a", 0.1638, 0.3384, 0.5404], ["S", "4a", 0.2439, 0.1703, 0.8556], ["S", "4a", 0.3147, 0.3594, 0.2522], ["S", "4a", 0.3902, 0.1855, 0.6122], ["S", "4a", 0.4342, 0.2882, 0.9418]], "relaxed_in": "r²SCAN", "starting_structure": "a calculated one from the Materials Project"}, "ground_state": {"method": "r²SCAN", "program": "our DFT code", "energy_above_hull_meV_per_atom": 3, "magnetic_order": "none"}, "notes_on_the_results": {"notes": ["As the Fermi level rises through the gap, the defect's charge goes from +1 to −1. (+1/−1) lies 1.58 eV above the valence-band top and 0.05 eV below the conduction-band bottom. It takes more than one electron at once, but there the charge 0 lies 0.03 eV higher by a hydrogen-like estimate, so near that a negative U isn't shown.", "Counting from the valence-band top, the study from r²SCAN's energies, in the same gap, has (+1/−1) at 1.52 eV.", "At a charge of +1, it has 1 S at 1.37 Å, and one Ag atom has moved 0.9 Å away from it. At a charge of −1, it has 1 Ge at 1.57 Å, and one Ag atom has moved 0.7 Å away from it.", "The level (+1/−1) lies so near the conduction-band bottom that the charge −1 may not be stable."]}, "run_times": {"this_property": ["Our DFT code, HSE06 single point with band energies (28 atoms, 30 k-points, bands at 3 k-points): 9.1 min on 32 vCPUs (AMD EPYC).", "Our DFT code, r²SCAN single point with band energies (28 atoms, 30 k-points, bands at 4 k-points): 18 s on 16 vCPUs (AMD EPYC).", "Our DFT code, r²SCAN DFPT Γ-point phonons, permittivity and Born charges with their ground state (28 atoms, 45 k-points, 144-point k-mesh for the density and further k-points of its own for the field's response): 14 min on 16 vCPUs (AMD EPYC).", "Our DFT code, r²SCAN DFPT Γ-point phonons with their ground state (28 atoms, 162 k-points): 23 min on 16 vCPUs (AMD EPYC).", "pydefect, finite-size charge corrections, 17 runs: 2 to 4 s each on 4 vCPUs, summing to 40 s.", "Its runs, timed or not, include those on the perfect crystal, and the semilocal search for the defect's structures."]}}